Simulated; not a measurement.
{"formula": "C13H4O2S5", "space_group": "P-1", "property": "relaxed structure and formation energy", "method": {"name": "r²SCAN+rVV10", "program": "dft", "known_error": "On molecular and organic crystals with hydrogen in our tests, none with a Hubbard U, it put 14 formation energies 0.1 eV per atom below their measured enthalpies, and made volumes 5% too small, on average. Its competing phases and elements may have used any of our builds. Put on one zero, their energies agreed within 0.13 meV per atom in nine of ten, but about one magnetic run in fifty ended in another state."}, "notes": ["The hull is built from a list of measured and predicted phases of these elements, in the same method. Most of those were relaxed by a learned potential and then loosely by DFT, which in a few left the potential's cell as it was.", "The cohesive energy is relative to free atoms, and not to free molecules.", "An organic compound can lie far above the hull and still keep, since its bonds change only over high barriers.", "The groups are judged by their atoms' distances, and leave out bonds to metals.", "A label such as C1 counts that element's sites, in the structure's order.", "The formation energy is relative to graphite, H₂ molecules, O₂ molecules and orthorhombic S₈.", "Our list of phases has no other structure of this formula, so none was compared."], "caution": "Some of these results are doubtful; see the notes after them.", "structure": {"cell": {"a": 7.631, "b": 7.574, "c": 12.131, "alpha": 79.18, "beta": 89.59, "gamma": 65.24}, "sites": [["C", "2i", 0.0423, 0.1374, 0.1267], ["C", "2i", 0.0592, 0.184, 0.0117], ["C", "2i", 0.0678, 0.5907, 0.1769], ["C", "2i", 0.0867, 0.6472, 0.0556], ["C", "2i", 0.1119, 0.2833, 0.777], ["C", "2i", 0.1187, 0.7415, 0.8256], ["C", "2i", 0.2319, 0.054, 0.9628], ["C", "2i", 0.2427, 0.1446, 0.5924], ["C", "2i", 0.2499, 0.1171, 0.8414], ["C", "2i", 0.2487, 0.5278, 0.0072], ["C", "2i", 0.2646, 0.5749, 0.8923], ["C", "2i", 0.2989, 0.8647, 0.4809], ["C", "2i", 0.3777, 0.977, 0.6569], ["H", "2i", 0.1556, 0.0069, 0.1783], ["H", "2i", 0.1299, 0.7775, 0.7358], ["H", "2i", 0.3605, 0.3975, 0.0597], ["H", "2i", 0.3905, 0.4803, 0.855], ["O", "2i", 0.1904, 0.4426, 0.2377], ["O", "2i", 0.3585, 0.9029, 0.0188], ["S", "2i", 0.1358, 0.3722, 0.6354], ["S", "2i", 0.1571, 0.1175, 0.4672], ["S", "2i", 0.2914, 0.7389, 0.3858], ["S", "2i", 0.4446, 0.7589, 0.6065], ["S", "2i", 0.4658, 0.9628, 0.7925]], "relaxed_in": "r²SCAN+rVV10", "before_relaxation": {"source": "a measured one from the Crystallography Open Database", "space_group": "P-1", "cell": {"a": 7.853, "b": 8.028, "c": 12.002, "alpha": 82.07, "beta": 89.23, "gamma": 62.13}, "sites": [["C", "2i", 0.0245, 0.1596, 0.126], ["C", "2i", 0.0449, 0.1986, 0.0116], ["C", "2i", 0.0767, 0.5886, 0.1742], ["C", "2i", 0.0991, 0.6353, 0.0529], ["C", "2i", 0.1022, 0.2798, 0.776], ["C", "2i", 0.1369, 0.7168, 0.8246], ["C", "2i", 0.2197, 0.0667, 0.9599], ["C", "2i", 0.2361, 0.1348, 0.5872], ["C", "2i", 0.2389, 0.1199, 0.8376], ["C", "2i", 0.2599, 0.5131, 0.0022], ["C", "2i", 0.2798, 0.5531, 0.8877], ["C", "2i", 0.304, 0.8663, 0.4656], ["C", "2i", 0.3701, 0.9744, 0.6482], ["H", "2i", 0.1192, 0.0505, 0.1692], ["H", "2i", 0.15, 0.7437, 0.7481], ["H", "2i", 0.3551, 0.4037, 0.0448], ["H", "2i", 0.3879, 0.4708, 0.8536], ["O", "2i", 0.1952, 0.4454, 0.2327], ["O", "2i", 0.3465, 0.9218, 0.013], ["S", "2i", 0.1238, 0.3578, 0.6339], ["S", "2i", 0.1554, 0.1111, 0.4582], ["S", "2i", 0.3063, 0.7458, 0.3662], ["S", "2i", 0.4469, 0.7637, 0.5908], ["S", "2i", 0.4567, 0.9602, 0.7854]]}}, "values": {"formation_energy_eV_per_atom": 0.04, "energy_above_hull_meV_per_atom": 307, "cohesive_energy_eV_per_atom": 5.4, "band_gap_eV": 0.75, "gap_is_direct": false, "least_direct_gap_eV": 0.77, "density_g_per_cm3": 1.88, "volume_Å3_per_atom": 12.99, "magnetic_order": "none", "covalent_groups_of_non_metals_per_formula_unit": {"C13H4O2S5": 1}, "dimensions_of_bonding": 0, "is_polar": false, "nearest_neighbours_Å": {"C–H": 1.08, "C–O": 1.22, "C–C": 1.35, "C–S": 1.64}, "neighbours": {"C1, C6, C10 and C11": "1 H at 1.08 to 1.09 Å and 2 C at 1.39 Å (C–C–C 120 to 121°)", "C2 and C4": "3 C at 1.39 to 1.48 Å", "C3 and C7": "1 O at 1.22 Å and 2 C at 1.48 Å", "C5 and C9": "2 C at 1.35 to 1.48 Å (122° apart) and 1 S at 1.75 to 1.76 Å", "C8 and C13": "1 C at 1.35 Å and 2 S at 1.74 to 1.75 Å", "C12": "3 S (1 at 1.64 and 2 at 1.74 Å)", "H1, H2, H3 and H4": "1 C at 1.08 to 1.09 Å", "O1 and O2": "1 C at 1.22 Å", "S1, S2, S4 and S5": "2 C at 1.74 to 1.76 Å (97 to 99° apart)", "S3": "1 C at 1.64 Å"}, "lowest_mixture_of_other_formulas": [{"formula": "C", "share_of_atoms": 0.542}, {"formula": "H2O", "space_group": "R-3", "share_of_atoms": 0.25, "formation_energy_eV_per_atom": -1.067, "structure_is_from": "the Materials Project"}, {"formula": "S", "share_of_atoms": 0.208}], "energy_above_that_mixture_meV_per_atom": 307}, "measured": ["Measured at 296 K: a = 7.853 Å, b = 8.028 Å, c = 12.002 Å, α = 82.07°, β = 89.23° and γ = 62.13° (Acta Crystallographica E, 2011; COD 2232523). The relaxed volume is 5.8% smaller. In the measured cell, the relaxed fractional coordinates put every atom but H within 0.28 Å of its measured place, and every H within 0.34 Å. A measured place of H is often rough, above all where it was found with X-rays, which hardly see H and put it too near the atom that it is bonded to.", "Measured: volume 13.78 Å³/atom (296 K, diffraction)."], "notes_on_the_results": {"notes": ["DFT reaches this structure both by itself and after a learned potential has taken the relaxation's first steps. No distortion of lower symmetry was looked for, except any that an order of spins or orbitals brings, so the crystal may be unstable against one.", "Its volume ends 6% smaller than in the measured structure from which it began. The calculation leaves out thermal and zero-point expansion.", "The strongest bonds, judged by their lengths, form separate C₁₃H₄O₂S₅ groups, and the shortest contact between those is H–O at 2.72 Å. Between atoms other than H it is O–S at 3.01 Å.", "No moments survive from a start with parallel spins.", "The band gap is indirect, from the zone-boundary point k = (0, 0.5, 0) to the zone-boundary point k = (0, 0.5, 0.5). At their nearest, the two edges' k-points lie 0.26 Å⁻¹ apart. The least direct gap lies at the zone-boundary point k = (0, 0.5, 0.5). Here k is in the reciprocal axes of the conventional cell.", "In our tests on crystals of molecules, so narrow a gap in r²SCAN+rVV10 was typically 25 to 40% narrower than HSE06's, which may itself be too narrow."]}, "run_times": {"relaxation_and_ground_state": ["The learned potential PET-MAD, first guess at the structure, which DFT may not use (48 atoms): 51 s on 4 vCPUs (AMD EPYC).", "r²SCAN+rVV10 single point, 2 runs (48 atoms, 18 k-points, spin-polarised): 16 to 17 s each on 16 vCPUs (AMD EPYC).", "r²SCAN+rVV10 relaxation, 5 runs (48 atoms): from 12 s (18 k-points, 6 steps) to 95 s (32 k-points, 24 steps) on 16 vCPUs (AMD EPYC), summing to 3.0 min.", "r²SCAN+rVV10 single point with band energies, 3 runs (48 atoms, 40 k-points): from 16 s (bands at 15 k-points) to 34 s (bands at 146 k-points) on 16 vCPUs (AMD EPYC), summing to 69 s.", "Together these used 78 vCPU-minutes."]}}